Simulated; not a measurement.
{"formula": "Sr2ZnWO6", "space_group": "P2_1/c", "property": "spin–orbit splittings at the band edges", "method": {"name": "r²SCAN with spin–orbit coupling", "program": "dft", "known_error": "In our tests on 11 semiconductors with no atom heavier than tellurium, r²SCAN's split-off energies were typically 5% under the measured ones (in Carrier and Wei, arXiv:cond-mat/0403409), while its gaps are usually too narrow, and its spin splittings have had only one test against measurement (Sakano et al., arXiv:1205.3005)."}, "notes": ["The bands, and so the gap, were made self-consistent with spin–orbit coupling, with no atom moved.", "The crystal has an inversion, which with time reversal keeps every level twofold, so no band's spins are split.", "Coordinates of k are in the reciprocal axes of the conventional cell.", "The remaining notes are on the crystal's structure and ground state.", "In a wide-gap oxide of Ti, V, Nb, Ta, Mo or W, the gap in r²SCAN is typically 0 to 15% below the measured edge of absorption, by our tests.", "With spin–orbit coupling a gap in r²SCAN is usually too narrow, so it needn't be nearer the real one than the gap without."], "values": {"r²SCAN_gap_without_the_coupling_eV": 3.43, "r²SCAN_gap_with_the_coupling_eV": 3.33, "valence_top_at": "zone-boundary point k = (0.5, 0, 0)", "conduction_bottom_at": "Γ", "valence_spin_splitting_meV": 0, "valence_spin_splitting_coefficient_α_eV_Å": 0, "conduction_spin_splitting_meV": 0, "conduction_spin_splitting_coefficient_α_eV_Å": 0}, "structure": {"cell": {"a": 5.627, "b": 5.607, "c": 9.713, "beta": 125.35}, "sites": [["Sr", "4e", 0.2524, 0.017, 0.7495], ["Zn", "2a", 0, 0, 0], ["W", "2d", 0.5, 0, 0.5], ["O", "4e", 0.2077, 0.0063, 0.2609], ["O", "4e", 0.2666, 0.7173, 0.0273], ["O", "4e", 0.3125, 0.2373, 0.0279]], "relaxed_in": "r²SCAN", "starting_structure": "a measured one from the Crystallography Open Database"}, "ground_state": {"method": "r²SCAN", "program": "dft", "energy_above_hull_meV_per_atom": 0, "magnetic_order": "none"}, "notes_on_the_results": {"notes": ["Without the coupling, the valence edge at the zone-boundary point k = (0.5, 0, 0) has three levels within 28 meV. With it, the second pair of levels there lies 23 meV lower than the first, and the third 138 meV lower. The closest fit to one threefold level has a split-off energy of 125 meV. That doesn't count as a value, since without the coupling another level lies only 41 meV beyond them, and may be among those pairs.", "Without the coupling, the conduction edge isn't a threefold level that lies clear of the other bands, so it gets no split-off energy."]}, "run_times": {"this_property": ["r²SCAN+SOC single point with band energies (20 atoms, 36 k-points, with a search for the band edges over many further k-points): 12 s on 16 vCPUs (AMD EPYC)."]}}